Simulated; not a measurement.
{"conductor": "Ni (fcc)", "space_group": "Fm-3m (225)", "shape": "a free-standing wire along [100]", "atoms_in_the_bare_cut's_repeat": "Ni14", "nominal_diameter_nm_at_PBEsol's_lattice": 0.73, "series": ["The wires of Ni (fcc) along [100]", "Conductors' bare wires of about 0.8 nm in diameter"], "about": "The ballistic conductance counts the channels that are open along the current, with the atoms at rest. It's the most that this perfect periodic structure could pass, with ideal contacts, and isn't a resistivity: a real line conducts far less once it's longer than a mean free path, and roughness can scatter its surface's states most.", "method": "Plane-wave PAW DFT in VASP, in PBEsol, r²SCAN and RPBE, at 450 eV, with the datasets Ni, about 11 Å of vacuum and no dipole correction. The structure is PBEsol's, and in r²SCAN and RPBE it's scaled evenly to that method's own bulk volume, without being relaxed again. The self-consistent run, which gives the work function, has a Gaussian smearing of 0.06 eV, and k-points that span 60 Å or more. In its fixed potential we took the bands and their slopes at 57 k-points in PBEsol, on a mesh that is 3 times as fine near the Fermi level. Our own script then continued each level linearly across its cell of that mesh, found the chemical potential at 300 K, and averaged the number of open channels over the electrons' energies. The bulk's values are calculated likewise, along the same direction. The nominal diameter and cross-section are those of a cylinder that holds the conductor's atoms at the bulk's mean volume for an atom. The excess energy is at 0 K, over as much of the bulk crystal as its atoms make. 1 fΩ m² is 10⁻¹⁵ Ω m², and one quantum is 77.5 µS.", "structure_found_by": "Of the round cuts of about this diameter through the crystal, we took the one that breaks the fewest bonds for its girth, by a count of bonds and not by DFT. It keeps PBEsol's bulk lattice along its axis, in the shortest repeat. PBEsol relaxed all its atoms, both as cut and from a shaken start with no symmetry. The shaken one ended no lower, to within 6 meV, so PBEsol then relaxed the other. Longer repeats and other packings weren't searched, so it needn't be the lowest form, and a real wire might reconstruct or break up. PBEsol's relaxation has 0.1 eV of smearing, and k-points that span 80 Å or more. With those it also tried a start with parallel moments and one with mixed signs. As in the bulk, it was relaxed with moments, and the lowest state was kept. The other methods start from its moments. Each method's final run also started from larger moments, whose state is taken, with no further relaxation, if it's over 3 meV lower. PBEsol was also searched again with its final run's settings, from parallel and mixed moments, and the lowest settled state is taken if it's over 3 meV lower, in that method alone and with no further relaxation. Another magnetic order may be lower still.", "tests": "Our sums gave free electrons' exact conductance within 1% in one, two and three dimensions, but they can miscount at a node or a small gap, usually upwards, unless the mesh there is very fine. Several metals' bulk conductances are within about 1% of those that a second code, our DFT code, gave by another method, and CoSi's and CuAl2's within 3%. A finer mesh moved most tested bulks' by at most about 1%. In six wires, of Cu, Ru, Mo, NiAl, CoSi and NbAs, a cutoff of 600 eV, 5 Å more vacuum or denser k-points in the self-consistent run moved r²SCAN's conductance by at most 1.3%, its excess energy by 0.2% and its work function by 0.09 eV (2%). Two other settings matter more. ", "lab_check": "The conductance hasn't been checked against measurements. The work functions missed our check, on 24 clean faces of ten elements, in films of 1.5 nm or more, against Derry, Kern and Worth's recommended values (as arXiv:1902.07811 quotes them). On average r²SCAN's were 0.28 eV (5.9%) off, PBEsol's 0.20 eV (4.2%) and RPBE's 0.41 eV (8.7%), mostly too low, where our mark was 5%. Their changes between faces were 38 to 43% off, against a mark of 35%, though about 89% had the right sign.", "doubts": ["Some of these results are doubtful; see the notes after them."], "results": {"PBEsol": {"ballistic_conductance_along": {"[100]": {"in_quanta_of_2e2_over_h": 6.67, "per_area_of_the_cross_section_per_fOhm_m2": 1.23, "the_bulk's_per_fOhm_m2": 1.94, "over_the_bulk's": 0.635, "quanta_with_the_chemical_potential_shifted_by_eV": {"-0.2": 6.38, "-0.1": 6.6, "+0.1": 6.68, "+0.2": 5.26}, "percent_in_the_up_spin": 38, "conductivity_over_the_bulk's_if_all_states_had_one_lifetime": 0.625}}, "density_of_states_at_the_chemical_potential_per_eV_and_atom_of_the_conductor": 2.02, "the_bulk's_density_of_states": 1.67, "work_function_eV": 4.54, "excess_energy_eV_per_atom": 1.043, "excess_energy_per_nominal_surface_J_m2": 2.94, "moments_in_the_atoms'_spheres_muB": {"least": 0.67, "most": 0.81, "sum": 10.3}}, "r²SCAN": {"lengths_scaled_by": 1.0049, "ballistic_conductance_along": {"[100]": {"in_quanta_of_2e2_over_h": 6.66, "per_area_of_the_cross_section_per_fOhm_m2": 1.22, "the_bulk's_per_fOhm_m2": 1.68, "over_the_bulk's": 0.724, "quanta_with_the_chemical_potential_shifted_by_eV": {"-0.2": 5.81, "-0.1": 6.56, "+0.1": 5.13, "+0.2": 5.26}, "percent_in_the_up_spin": 44, "conductivity_over_the_bulk's_if_all_states_had_one_lifetime": 0.76}}, "density_of_states_at_the_chemical_potential_per_eV_and_atom_of_the_conductor": 1.02, "the_bulk's_density_of_states": 1.2, "work_function_eV": 4.29, "excess_energy_eV_per_atom": 0.989, "excess_energy_per_nominal_surface_J_m2": 2.77, "moments_in_the_atoms'_spheres_muB": {"least": 0.68, "most": 0.94, "sum": 11.51}}, "RPBE": {"lengths_scaled_by": 1.026, "ballistic_conductance_along": {"[100]": {"in_quanta_of_2e2_over_h": 7.03, "per_area_of_the_cross_section_per_fOhm_m2": 1.23, "the_bulk's_per_fOhm_m2": 1.76, "over_the_bulk's": 0.699, "quanta_with_the_chemical_potential_shifted_by_eV": {"-0.2": 5.69, "-0.1": 6.59, "+0.1": 6.72, "+0.2": 5.45}, "percent_in_the_up_spin": 40, "conductivity_over_the_bulk's_if_all_states_had_one_lifetime": 0.735}}, "density_of_states_at_the_chemical_potential_per_eV_and_atom_of_the_conductor": 1.83, "the_bulk's_density_of_states": 1.73, "work_function_eV": 4.24, "excess_energy_eV_per_atom": 0.81, "excess_energy_per_nominal_surface_J_m2": 2.17, "moments_in_the_atoms'_spheres_muB": {"least": 0.68, "most": 0.82, "sum": 10.52}}}, "agreement_on_the_conductance_per_area": {"[100]": {"range_across_methods_as_percent_of_their_mean": 1, "it_is": "below the bulk's in every method"}}, "inside_the_wire": {"about": "In PBEsol. The shares of the conductance along [100] weigh each state by its projections on the atoms' spheres, which favour d orbitals.", "a_bond_joins_atoms_of_the_ideal_cut_within_A": 2.94, "percent_of_the_bulk's_bonds_lost": 33, "mean_change_in_a_bond's_length_percent": -2.2, "widest_distance_across_between_nuclei_A": 6.0, "percent_of_atoms_that_lost_a_bond": 86, "percent_of_the_conductance_on_those": 89}, "structure_in_PBEsol": {"repeat_A": [[3.4617, 0.0, 0.0]], "currents'_directions": {"[100]": [1.0, 0.0, 0.0]}, "atoms_A": [["Ni", 0.0, 3.514, 7.439], ["Ni", 1.731, 4.718, 8.644], ["Ni", 1.731, 4.719, 6.166], ["Ni", 1.731, 2.323, 8.671], ["Ni", 0.0, 5.992, 7.439], ["Ni", 1.731, 2.325, 6.286], ["Ni", 0.0, 3.486, 9.835], ["Ni", 0.0, 3.461, 5.109], ["Ni", 0.0, 1.216, 7.458], ["Ni", 0.0, 5.871, 9.832], ["Ni", 0.0, 5.875, 5.107], ["Ni", 1.731, 7.049, 8.696], ["Ni", 1.731, 7.051, 6.281], ["Ni", 1.731, 4.7, 10.942]], "their_moments_muB": [0.68, 0.68, 0.67, 0.72, 0.67, 0.7, 0.72, 0.79, 0.81, 0.7, 0.78, 0.79, 0.78, 0.81]}, "notes_on_the_results": {"doubts": ["A start with moments didn't settle or gave no result, so a lower magnetic state may be missed.", "In PBEsol a start from larger moments didn't settle or gave no result."]}, "run_times": ["PBEsol relaxation of a bulk crystal, in VASP, 2 runs (1 atoms): 11 to 24 s each on 16 vCPUs (AMD EPYC, Intel Xeon).", "PBEsol bands of a bulk crystal, in VASP (1 atoms): 44 s on 16 vCPUs (AMD EPYC).", "r²SCAN relaxation of a bulk crystal, in VASP, 2 runs (1 atoms): 54 to 55 s each on 16 vCPUs (AMD EPYC, Intel Xeon).", "r²SCAN bands of a bulk crystal, in VASP (1 atoms): 229 s on 16 vCPUs (AMD EPYC).", "RPBE relaxation of a bulk crystal, in VASP, 2 runs (1 atoms): 16 to 18 s each on 16 vCPUs (AMD EPYC, Intel Xeon).", "RPBE bands of a bulk crystal, in VASP (1 atoms): 101 s on 16 vCPUs (AMD EPYC).", "PBEsol relaxation of a wire, in VASP, 3 runs (14 atoms): 260 to 346 s each on 32 vCPUs (AMD EPYC, Intel Xeon).", "PBEsol single point of a wire, in VASP, 6 runs (14 atoms): 223 to 2,431 s each on 32 vCPUs (AMD EPYC, Intel Xeon).", "PBEsol bands of a wire, in VASP (14 atoms): 855 s on 32 vCPUs (AMD EPYC).", "PBEsol single point of a bulk crystal, in VASP (1 atoms): 55 s on 16 vCPUs (Intel Xeon).", "r²SCAN bands of a wire, in VASP (14 atoms): 1,826 s on 32 vCPUs (Intel Xeon).", "r²SCAN single point of a wire, in VASP (14 atoms): 527 s on 32 vCPUs (Intel Xeon).", "r²SCAN single point of a bulk crystal, in VASP (1 atoms): 85 s on 16 vCPUs (AMD EPYC).", "RPBE bands of a wire, in VASP (14 atoms): 651 s on 32 vCPUs (Intel Xeon).", "RPBE single point of a wire, in VASP (14 atoms): 184 s on 32 vCPUs (Intel Xeon).", "RPBE single point of a bulk crystal, in VASP (1 atoms): 46 s on 16 vCPUs (Intel Xeon)."]}